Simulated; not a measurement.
{"formula": "Sr5Nb4O15", "space_group": "P-3c1", "property": "elastic stiffness", "method": {"name": "r²SCAN, from the stresses under strains of about 1% with the atoms relaxed, at 0 K", "program": "dft", "known_error": "In our tests of r²SCAN on semiconductors and insulators without moments, the bulk modulus was typically 6% from the measured one (167 crystals), and the shear modulus 4%, mostly too high (57)."}, "notes": ["The constants are the independent ones, in Voigt's notation, with x along a and y in the plane of a and b.", "The first three moduli are a polycrystal's, as Hill's means of Reuss's and Voigt's bounds, and they give the sound speeds and the Debye temperature. The hydrostatic bulk modulus is a single crystal's, in the limit of zero pressure. The minimum conductivity is Cahill's estimate of what vibrations alone would carry in the same solid fully disordered, at high temperature, and isn't the crystal's.", "An elastically stable crystal can still have unstable vibrations.", "The remaining notes are on the crystal's structure and ground state.", "In a wide-gap oxide of Ti, V, Nb, Ta, Mo or W, the gap in r²SCAN is typically 0 to 15% below the measured edge of absorption, by our tests."], "structure": {"cell": {"a": 5.672, "c": 22.955}, "sites": [["Sr", "2a", 0, 0, 0.25], ["Sr", "4d", "1/3", "2/3", 0.0297], ["Sr", "4d", "1/3", "2/3", 0.3583], ["Nb", "4c", 0, 0, 0.0906], ["Nb", "4d", "1/3", "2/3", 0.1972], ["O", "6f", 0.4568, 0, 0.25], ["O", "12g", 0.1024, 0.3321, 0.4444], ["O", "12g", 0.1198, 0.3322, 0.6539]], "relaxed_in": "r²SCAN", "starting_structure": "a measured one from the Crystallography Open Database"}, "values": {"bulk_modulus_GPa": 132, "shear_modulus_GPa": 66.5, "young_modulus_GPa": 171, "poisson_ratio": 0.28, "elastically_stable": true, "elastic_constants_GPa": {"C11": 255, "C12": 105, "C13": 77.4, "C33": 185, "C44": 62.2, "C14": 17.3}, "density_g_per_cm3": 5.45, "hydrostatic_bulk_modulus_GPa": 130, "bulk_modulus_bounds_GPa": [130, 135], "shear_modulus_bounds_GPa": [64.2, 68.8], "universal_anisotropy_index": 0.39, "bulk_over_shear_modulus": 1.99, "young_moduli_along_x_y_z_GPa": [190, 190, 151], "linear_compressibilities_along_x_y_z_per_TPa": [1.97, 1.97, 3.77], "longitudinal_sound_speed_km_per_s": 6.37, "transverse_sound_speed_km_per_s": 3.49, "mean_sound_speed_km_per_s": 3.89, "debye_temperature_K": 489, "minimum_lattice_thermal_conductivity_W_per_m_K": 1.3}, "measured": ["Measured on Sr5Nb4O15 (phase not stated): density 5.49 g/cm³ (from XRD lattice parameters)."], "ground_state": {"method": "r²SCAN", "program": "dft", "energy_above_hull_meV_per_atom": 0, "magnetic_order": "none"}, "run_times": {"this_property": ["r²SCAN relaxation in a fixed cell for the elastic constants, 5 runs (48 atoms, 36 k-points): from 52 s (4 steps) to 2.0 min (8 steps) on 16 vCPUs (AMD EPYC), summing to 8.2 min."]}}